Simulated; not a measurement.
{"formula": "SrAg2PdCl6", "space_group": "P1", "property": "band gap", "method": {"name": "HSE06, without phonons or spin–orbit coupling, but for the values that name the coupling", "program": "dft", "known_error": "We have no test on such crystals, and in our tests on nine compounds of Pd, Pt or Ir without moments, none an oxide, fluoride or chloride, HSE06 missed the measured gap by 0.3 eV on average, either way."}, "notes": ["If this gap lies between the filled and the empty d levels of Pd, excitations within that shell can absorb light far below it.", "HSE06's band edges were sought on its k-mesh, at points where the ground state's bands lie at or near their edges, and where its own levels pointed to a narrower gap. So a place that symmetry doesn't fix is usually taken from those bands, and is only rough.", "Coordinates of k are in the reciprocal axes of the conventional cell."], "caution": "The crystal's structure or ground state is in some doubt; see the notes after the results.", "structure": {"cell": {"a": 4.67, "b": 6.613, "c": 8.824, "alpha": 67.1, "beta": 77.3, "gamma": 98.27}, "sites": [["Ag", "1a", 0, 0, 0], ["Ag", "1a", 0.3661, 0.4605, -0.0052], ["Sr", "1a", 0.7007, 0.3544, 0.4811], ["Pd", "1a", 0.1994, 0.8515, 0.4735], ["Cl", "1a", -0.0261, 0.0766, 0.2867], ["Cl", "1a", 0.3063, 0.6575, 0.3097], ["Cl", "1a", 0.0969, 0.048, 0.6368], ["Cl", "1a", 0.4224, 0.626, 0.6589], ["Cl", "1a", 0.5876, 0.1662, 0.881], ["Cl", "1a", 0.8503, 0.5656, 0.0725]], "relaxed_in": "r²SCAN+rVV10", "starting_structure": "a calculated one from the Alexandria database"}, "values": {"band_gap_eV": 2.51, "gap_type": "indirect", "valence_top_at": "near k = (0.04, 0.27, 0.53)", "conduction_bottom_at": "zone-boundary point k = (0, 0.5, 0.5)", "least_direct_gap_eV": 2.54, "least_direct_gap_at": "near k = (−0.01, 0.4, 0.58)", "band_gap_with_spin_orbit_eV": 2.44}, "ground_state": {"method": "r²SCAN+rVV10", "program": "dft", "energy_above_hull_meV_per_atom": 59, "band_gap_eV": 1.43, "magnetic_order": "none"}, "notes_on_the_results": {"notes": ["At their nearest, the two edges' k-points lie 0.24 Å⁻¹ apart.", "The gap with spin–orbit coupling is HSE06's, less the 0.07 eV that the coupling takes from the gap in r²SCAN on this structure.", "The remaining notes are on the crystal's structure and ground state.", "The crystal's relaxation moved far from the starting structure."]}, "run_times": {"this_property": ["HSE06 single point with band energies (10 atoms, 72 k-points, bands at 9 k-points): 73 s on 16 vCPUs (Intel Xeon).", "r²SCAN single point (10 atoms, 45 k-points): 24 s on 4 vCPUs (Intel Xeon).", "r²SCAN single point (10 atoms, 160 k-points): 27 s on 16 vCPUs (Intel Xeon).", "r²SCAN single point with band energies (10 atoms, 45 k-points, bands at 186 k-points): 45 s on 16 vCPUs (Intel Xeon).", "r²SCAN single point with band energies, 2 runs (10 atoms, 45 k-points): 26 s (bands at 15 k-points) and 28 s (bands at 23 k-points) on 4 vCPUs (Intel Xeon).", "r²SCAN+SOC single point with band energies (10 atoms, 45 k-points, with a search for the band edges over many further k-points): 83 s on 16 vCPUs (Intel Xeon).", "Together these used 66 vCPU-minutes.", "Of these, the runs added for a study of the band edges with spin–orbit coupling (methods run: r²SCAN, r²SCAN+SOC) used 47 vCPU-minutes.", "A calculation may also rest on runs that weren't added for it."]}}